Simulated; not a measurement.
{"material": "GaN with In on 33.3% of the cation sites, as a (0001) film at +1% biaxial strain", "series": ["GaN with 16 X on cation sites, in a cell of 48 formula units, as a film at +1% strain: the element X changes", "GaN with n In on cation sites, in a cell of 48 formula units, as a film at +1% strain: the number n changes", "GaN with 16 In on cation sites, in a cell of 48 formula units, as a film: the strain changes"], "method": "Plane-wave PAW DFT in our DFT code, with static nuclei, in a neutral periodic cell of 48 formula units, Ga32In16N48. Structures were searched with the learned potential PET-MAD, which also proposed the steps, and relaxed on r²SCAN+rVV10's forces at the k-point (¼, ¼, ¼). Values in r²SCAN, PBEsol and LDA are each relaxed again in that functional, on its own lattice, and HSE06's are single points on the r²SCAN+rVV10 structures. Energies, gaps and charges are taken on four k-points that include Γ, after a search for lower electronic states, which also tries spin in the main method, and in the others if the gap is narrow. A gap is between the last filled and the first empty level there, a defect's included. The smooth cutoff is centred at 570 eV, or 510 eV in HSE06. The film is a bulk cell with no surfaces, whose plane is held at this strain from the same composition's stress-free wurtzite phase (positive is tensile). Its height is free. The cations are in one fixed quasi-random arrangement. Coordinations are Hoppe's effective ones, with their weighted bond lengths. The layered structure is the wurtzite's own cell, relaxed with each column's mean buckling held at zero, so it needn't be a minimum. Two cells' levels are lined up by the mean electrostatic potential at their N atoms. There is no vibrational, surface or interface energy.", "known_errors": ["The checks against measurements give mean differences, for r²SCAN+rVV10 unless another method is named. Our marks were set beforehand. A value's is in brackets, and changes between compositions or stresses have to be within 50% of their size, with 80% going the right way.", "The lattice constant a, against AlScN and GaScN films: 0.8% off on 13 values (mark 1%); the changes are 31% off; 9 of 9 go the right way. This met our marks.", "The ratio c/a, against AlScN, AlBN, GaScN and ZnMgO films: 0.9% off on 20 values (mark 1.5%); the changes are 33% off; 12 of 12 go the right way. This met our marks.", "The HSE06 gap, against AlScN, AlBN, AlYN and ZnMgO films: 12% off on 13 values (mark 10%); the changes are 39% off; 7 of 8 go the right way. This missed our marks.", "The dopant's share past which rock salt is lower than wurtzite, against where it first appears in films: 33% off on 4 values (mark 25%). This missed our marks. It's 49% against 35 to 40% in AlScN, 37% against 58% in ZnMgO, and 19% against 30% in AlCrN.", "Other dopants weren't checked, nor the effects of vacancies or strain.", "VASP's r²SCAN+rVV10 differs by 1% on 7 energies (of 339 meV per formula unit on average).", "In undoped crystals, on 33 energies (of 350 meV per formula unit on average), the differences from the RPA are 3% for r²SCAN+rVV10, 5% for r²SCAN, 9% for PBEsol, 6% for LDA and 4% for HSE06.", "A doped cell's stress-free phases are searched twice, the second time harder. So a lower form may remain.", "Another quasi-random arrangement of the dopants changed 36 energies between phases by 5% on average, and 27 meV per formula unit at most."], "energy_over_the_wurtzite_phase_meV_per_formula_unit": {"layered hexagonal (held flat)": {"r²SCAN+rVV10": 471.3, "r²SCAN": 465.7, "PBEsol": 452.4, "LDA": 475.3, "HSE06": 476.0, "methods_agree_on_the_sign": "yes"}}, "lowest_of_these": {"r²SCAN+rVV10": "wurtzite", "r²SCAN": "wurtzite", "PBEsol": "wurtzite", "LDA": "wurtzite", "HSE06": "wurtzite"}, "changes": {"from": "GaN with In on 33.3% of the cation sites, as a (0001) film at 0% biaxial strain", "the layered hexagonal (held flat) phase's energy over the wurtzite phase's, in meV per formula unit": {"r²SCAN+rVV10": -48.5, "r²SCAN": -43.5, "PBEsol": -45.4, "LDA": -49.0, "HSE06": -44.0, "methods_agree_on_the_sign": "yes"}, "the wurtzite phase's gap, in eV": {"r²SCAN+rVV10": -0.03, "r²SCAN": -0.03, "PBEsol": -0.03, "LDA": -0.02, "HSE06": -0.04, "methods_agree_on_the_sign": "too close to tell"}, "the wurtzite phase's last filled and first empty levels, in eV": {"HSE06": [-0.02, -0.06]}}, "phases": {"wurtzite": {"search": "PET-MAD relaxed 17 starts, of which 17 kept this phase, and r²SCAN+rVV10 refined 1.", "r²SCAN+rVV10": {"a_A": 3.328, "c_A": 5.316, "c_over_a": 1.597, "mean_u": 0.3806, "least_and_most_buckling_of_a_column_A": [0.49, 0.73], "volume_per_cation_site_A3": 25.5, "by_element": {"Ga": {"coordination": 4.0, "bond_A": 1.97, "bader_charge_e": 1.65}, "In": {"coordination": 4.0, "bond_A": 2.14, "bader_charge_e": 1.56}, "N": {"coordination": 3.8, "bond_A": 2.009, "bader_charge_e": -1.62}}, "mean_stress_in_the_plane_GPa": 3.6}, "r²SCAN": {"a_A": 3.337, "c_A": 5.329}, "PBEsol": {"a_A": 3.332, "c_A": 5.327}, "LDA": {"a_A": 3.301, "c_A": 5.28}, "gap_eV": {"r²SCAN+rVV10": 1.27, "r²SCAN": 1.27, "PBEsol": 0.88, "LDA": 1.06, "HSE06": 2.07}}, "layered hexagonal (held flat)": {"r²SCAN+rVV10": {"a_A": 3.328, "c_A": 5.14, "c_over_a": 1.544, "mean_u": 0.5, "least_and_most_buckling_of_a_column_A": [0.0, 0.0], "volume_per_cation_site_A3": 24.66, "by_element": {"Ga": {"coordination": 3.2, "bond_A": 1.88, "bader_charge_e": 1.67}, "In": {"coordination": 3.7, "bond_A": 2.092, "bader_charge_e": 1.63}, "N": {"coordination": 3.0, "bond_A": 1.921, "bader_charge_e": -1.66}}, "mean_stress_in_the_plane_GPa": -12.0}, "r²SCAN": {"a_A": 3.337, "c_A": 5.206}, "PBEsol": {"a_A": 3.332, "c_A": 5.174}, "LDA": {"a_A": 3.301, "c_A": 5.116}, "gap_eV": {"r²SCAN+rVV10": 1.5, "r²SCAN": 1.46, "PBEsol": 1.07, "LDA": 1.3, "HSE06": 2.29}, "last_filled_and_first_empty_levels'_shifts_from_the_wurtzite_phase_eV": {"HSE06": [-0.01, 0.21]}}}, "r²SCAN+rVV10_structure_of_the_wurtzite_phase": {"cell_A": [[9.985, 0.0, 0.0], [0.0, 11.53, 0.0], [0.0, 0.0, 10.632]], "fractional_positions": {"Ga": "0.9979 0.0083 0.9981; 0.1640 0.2464 0.9998; 0.9974 0.1613 0.2485; 0.9943 0.0064 0.5005; 0.1568 0.2513 0.5008; 0.9952 0.1682 0.7497; 0.1606 0.4134 0.7512; 0.9955 0.6719 0.2585; 0.1588 0.9237 0.2522; 0.9925 0.4972 0.5079; 0.9942 0.6672 0.7449; 0.1579 0.9200 0.7507; 0.3318 0.1671 0.2559; 0.5051 0.4112 0.2516; 0.5086 0.2494 0.4938; 0.3367 0.4963 0.0020; 0.5033 0.7463 0.9963; 0.5057 0.9198 0.2549; 0.5110 0.7517 0.5047; 0.5056 0.9134 0.7465; 0.8326 0.2471 0.9950; 0.6702 0.1624 0.2564; 0.6727 0.9989 0.5008; 0.8333 0.2483 0.5031; 0.6731 0.1636 0.7430; 0.8326 0.4144 0.7478; 0.6634 0.4997 0.9967; 0.8369 0.9207 0.2568; 0.6734 0.5007 0.5042; 0.8316 0.7512 0.5042; 0.6728 0.6687 0.7479; 0.8374 0.9199 0.7441", "In": "0.1636 0.4118 0.2483; 0.9972 0.4944 0.9925; 0.1609 0.7532 0.0015; 0.1603 0.7541 0.4981; 0.3336 0.9968 0.0045; 0.5032 0.2524 0.0059; 0.3360 0.0013 0.4945; 0.3305 0.1651 0.7437; 0.5057 0.4151 0.7472; 0.3373 0.6709 0.2452; 0.3347 0.4953 0.4967; 0.3332 0.6697 0.7523; 0.6693 0.9995 0.9995; 0.8313 0.4117 0.2522; 0.8323 0.7540 0.9974; 0.6677 0.6685 0.2521", "N": "0.9968 0.0014 0.1860; 0.1638 0.2342 0.1855; 0.9951 0.1681 0.4361; 0.1492 0.4127 0.4482; 0.9988 0.0059 0.6857; 0.1505 0.2534 0.6851; 0.9987 0.1711 0.9366; 0.1786 0.4077 0.9385; 0.9971 0.5153 0.1920; 0.1536 0.7596 0.2048; 0.9843 0.6582 0.4428; 0.1500 0.9292 0.4333; 0.9974 0.4996 0.6946; 0.1518 0.7576 0.6992; 0.9972 0.6639 0.9241; 0.1523 0.9270 0.9337; 0.3347 0.0001 0.2099; 0.5028 0.2442 0.2077; 0.3312 0.1840 0.4411; 0.5185 0.4125 0.4373; 0.3328 0.9833 0.6963; 0.5143 0.2408 0.6773; 0.3249 0.1714 0.9436; 0.5000 0.4266 0.9454; 0.3458 0.4909 0.1879; 0.5049 0.7674 0.1783; 0.3481 0.6756 0.4476; 0.5168 0.9115 0.4386; 0.3199 0.4925 0.6955; 0.5148 0.7530 0.6876; 0.3407 0.6606 0.9555; 0.5016 0.9033 0.9292; 0.6698 0.0004 0.2023; 0.8329 0.2359 0.1824; 0.6720 0.1633 0.4412; 0.8320 0.4127 0.4539; 0.6698 0.9989 0.6875; 0.8339 0.2496 0.6880; 0.6753 0.1709 0.9265; 0.8176 0.4080 0.9338; 0.6568 0.4947 0.1805; 0.8436 0.7611 0.1987; 0.6701 0.6651 0.4529; 0.8357 0.9168 0.4433; 0.6809 0.5075 0.6871; 0.8340 0.7543 0.6898; 0.6590 0.6603 0.9339; 0.8469 0.9260 0.9266"}}, "run_times": ["one phase's search with PET-MAD, and its r²SCAN+rVV10 relaxations in our DFT code (96 atoms): 181 s on 4 vCPUs (AMD EPYC).", "one phase's search with PET-MAD, and its r²SCAN+rVV10 relaxations in our DFT code (96 atoms): 119 s on 8 vCPUs (AMD EPYC).", "one phase's r²SCAN+rVV10 relaxations in our DFT code as a clamped film, with starts and steps from PET-MAD (96 atoms): 73 s on 8 vCPUs (AMD EPYC).", "one route's r²SCAN+rVV10 relaxations and elastic bands in our DFT code, with starts and steps from PET-MAD (96 atoms): 1,576 s on 8 vCPUs (Intel Xeon).", "r²SCAN+rVV10 single points in our DFT code, with a search for lower electronic states and Bader charges (96 atoms): 732 s on 8 vCPUs (Intel Xeon).", "the phases, bands and saddle relaxed again in r²SCAN, in our DFT code, with steps from PET-MAD (96 atoms): 590 s on 8 vCPUs (AMD EPYC).", "r²SCAN single points in our DFT code, with a search for lower electronic states (96 atoms): 96 s on 8 vCPUs (AMD EPYC).", "the phases, bands and saddle relaxed again in PBEsol, in our DFT code, with steps from PET-MAD (96 atoms): 444 s on 8 vCPUs (AMD EPYC).", "PBEsol single points in our DFT code, with a search for lower electronic states (96 atoms): 91 s on 8 vCPUs (AMD EPYC).", "the phases, bands and saddle relaxed again in LDA, in our DFT code, with steps from PET-MAD (96 atoms): 438 s on 8 vCPUs (AMD EPYC).", "LDA single points in our DFT code, with a search for lower electronic states (96 atoms): 80 s on 8 vCPUs (Intel Xeon).", "HSE06 single points in our DFT code, with a search for lower electronic states (96 atoms): 5,119 s on 16 vCPUs (Intel Xeon)."]}